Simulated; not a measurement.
{"material": "amorphous SiO₂/largely crystalline HfO₂ with an oxide layer of 75% Sr and 25% Tc", "family": "dipole layers between amorphous silica and largely crystalline hafnia", "design": {"dopant": "Tc", "codopant": "Sr", "share": 75}, "added_cations_1e14_per_cm2": {"Sr": 5.44, "Tc": 1.81}, "method": "Learned potentials made this structure. NEP89 quenched the two films, and PET-MAD relaxed them, and then, with every mass set to 25 u, melted the middle of the stack at 5000 K, held it at 3200 K for 4.5 ps, cooled it to 1400 K in 9 ps and then to 100 K, and relaxed it. r²SCAN at 500 eV (PAW, Γ point, dipole correction) then relaxed it for up to 12 steps, towards 0.12 eV/Å. Atoms tagged 0 stayed where the potentials put them, and those tagged 2 moved as one body. The undoped stacks' and crystalline oxides' values were calculated beforehand in the DFT code, with the same PAW files. A threshold shift is the vacuum step of a blank, which is the same stack with a layer of HfO₂, less this stack's. In trials with Tc alone, no chain of bonds joined the silica to the hafnia in 8 of 11 cells. The shift of such a cell is that of two separate faces with the oxide between them, and not of a bonded gate stack.", "check_against_measurements": "This method missed its check: for six elements, differences between mean shifts were 0.32 V off, where 0.25 was allowed and predicting no change gives 0.44. That supports a large change's direction, and not its size. The other quantities are unchecked. Measured with Sr alone, in other stacks: the most negative of five caps of unknown dose (Kirsch et al., Applied Physics Letters, 2008), whose shifts were 0.25 to 0.6 V in size (Sivasubramani et al., VLSI Symposium 2007). No measured shift was compared for Tc.", "limits": "There is no silicon channel, gate metal or fixed charge, and the layer was put at the interface by hand. The potentials have no explicit long-range electrostatics. PET-MAD's energies favour large dipoles more than r²SCAN's do, so it probably exaggerates differences between layers. The slab's free faces can set its gap. The melt's height is fixed by an assumed volume for each oxide, which the added thickness mostly repeats.", "note": "This is one small glass. Its step scatters from glass to glass by 0.6 to 1.2 V, depending on the layer, so only the mean of many is a prediction. A state's shares are as the DFT code divides it among the atoms, and another division would give other shares.", "zero_of_the_shifts": "The blank only adds HfO₂ to HfO₂, which should shift nothing, yet its vacuum step lies 0.26 ± 0.05 V from that of the stack with no layer, for an unknown cause. So the zero of these shifts is unsure by about that much, and those from the blank were mostly more negative than the measured ones.", "threshold_shift_of_all_cells_V": {"mean": -0.883, "standard_error": 0.09, "cells": 110, "mean_from_the_stack_with_no_layer": -0.602}, "r2SCAN": {"vacuum_step_hafnia_less_silica_eV": 0.745, "slab_gap_eV": 0.233, "highest_filled_state_shares": {"O": 0.94, "Si": 0.0, "Hf": 0.04, "Sr": 0.0, "Tc": 0.01}, "lowest_empty_state_shares": {"O": 0.52, "Si": 0.01, "Hf": 0.01, "Sr": 0.0, "Tc": 0.46}, "threshold_shift_V": -2.668, "largest_force_left_eV_per_angstrom": 0.812, "dopants": {"Sr": {"effective_coordination_number": 5.23, "oxygen_bond_angstrom": 2.53, "share_of_its_oxygens_on_Si": 0.45, "share_of_its_oxygens_on_Hf": 0.66}, "Tc": {"effective_coordination_number": 4.07, "oxygen_bond_angstrom": 1.737, "share_of_its_oxygens_on_Si": 0.22, "share_of_its_oxygens_on_Hf": 0.22}}, "Si_O_Si_bridges": 42, "oxygens_on_one_Si": 12, "O_O_bonds": 0}, "structure_from_the_learned_potentials": {"cell_angstrom": [10.5, 10.5, 30.0], "elements": "O O O O O Si O Si O O O O Si O Si O Si O Si O O O O Si O Si Si Si O Si O O O Si O Si Si O Si Si O O Si O O Si O Si O O O O O O O Si Si O O O O Si O O O O O O Si O O Si O O O O Hf O Hf Hf Hf Hf O O O O O O O Hf O O O O O O Hf O Hf Hf O O O O O O Hf O O O O Hf O Hf O O O Hf O Hf O O O O Hf O O O O O Hf Hf Hf O O Hf Hf O O Hf O Hf Hf Hf O O Sr O O O O O O Sr Sr Sr O O Tc O Sr O Tc O Sr", "tags": "111010001010100110011111111010010001111111010010001100111010000001000010112111222221212221211121221211112122112121212222221122122212111112112112111111111111111111111", "positions_angstrom": [[6.402, 0.873, 10.052], [2.484, 7.766, 9.993], [5.248, 6.423, 10.393], [7.817, 4.798, 8.056], [8.322, 5.471, 12.887], [1.522, 1.25, 6.305], [5.402, 3.393, 7.799], [4.64, 0.647, 6.436], [7.962, 0.246, 16.255], [2.52, 8.545, 5.485], [3.93, 4.332, 9.862], [1.077, 5.396, 6.786], [5.247, 10.341, 9.346], [9.558, 6.74, 8.017], [8.636, 4.002, 6.9], [9.129, 1.106, 9.127], [2.939, 7.605, 11.569], [3.071, 0.876, 6.191], [10.462, 2.067, 8.658], [8.314, 0.081, 11.555], [1.787, 8.252, 12.538], [7.655, 6.95, 9.67], [4.636, 2.844, 18.247], [9.505, 5.525, 11.846], [10.464, 1.465, 12.282], [0.261, 8.535, 11.976], [8.248, 1.651, 15.524], [1.106, 8.886, 6.202], [9.268, 8.226, 16.884], [4.436, 5.568, 5.804], [0.708, 10.421, 5.742], [0.523, 2.634, 10.075], [4.964, 9.688, 5.803], [10.241, 6.297, 6.598], [1.336, 2.779, 5.7], [9.325, 0.351, 12.799], [4.41, 5.226, 11.15], [8.572, 1.206, 13.942], [4.462, 4.299, 17.559], [8.012, 1.111, 10.333], [3.118, 6.021, 11.804], [9.364, 5.154, 10.24], [2.011, 4.146, 6.332], [5.936, 8.901, 9.526], [1.316, 8.785, 7.829], [4.153, 4.334, 8.284], [3.218, 4.543, 16.505], [5.995, 3.208, 6.275], [0.04, 7.7, 5.82], [4.352, 5.691, 7.425], [10.416, 4.152, 12.199], [0.419, 9.536, 10.77], [7.597, 3.036, 6.169], [9.241, 5.176, 5.93], [3.539, 10.071, 9.595], [10.066, 2.803, 11.408], [6.364, 7.574, 10.388], [9.753, 3.099, 7.641], [4.238, 8.495, 11.947], [5.626, 4.54, 5.41], [3.855, 8.33, 7.724], [4.02, 8.399, 6.094], [4.667, 7.1, 5.358], [5.421, 1.825, 5.671], [1.115, 1.322, 7.85], [6.981, 2.679, 15.462], [2.792, 3.655, 7.685], [5.012, 0.698, 8.02], [2.661, 8.774, 8.746], [3.067, 4.83, 5.29], [5.133, 4.366, 12.225], [8.626, 5.834, 8.986], [4.457, 0.135, 18.776], [6.77, 7.445, 17.8], [2.281, 2.011, 24.709], [7.508, 2.724, 18.607], [5.981, 1.493, 19.242], [9.14, 5.641, 21.067], [7.531, 8.409, 24.282], [2.279, 5.822, 23.186], [0.53, 8.41, 24.284], [0.531, 3.158, 24.284], [7.531, 6.936, 22.894], [9.264, 0.44, 21.091], [0.53, 9.66, 22.7], [2.103, 1.934, 16.352], [0.531, 1.687, 22.894], [5.782, 7.264, 24.708], [0.531, 4.41, 22.701], [8.679, 7.021, 18.404], [9.278, 9.703, 24.655], [5.515, 9.878, 13.958], [2.195, 5.728, 20.978], [2.295, 0.777, 20.999], [9.28, 2.011, 24.708], [0.511, 6.029, 18.898], [4.031, 8.408, 24.285], [7.53, 1.686, 22.894], [7.621, 3.995, 17.107], [5.78, 5.822, 23.186], [3.312, 9.929, 16.076], [5.796, 4.765, 16.774], [5.939, 5.434, 21.074], [1.371, 3.232, 19.671], [2.28, 7.262, 24.71], [7.386, 10.486, 18.762], [5.78, 0.573, 23.183], [9.28, 7.262, 24.709], [9.51, 3.128, 20.577], [9.282, 8.805, 19.318], [4.028, 4.408, 22.703], [2.419, 7.003, 19.26], [7.53, 9.659, 22.698], [2.924, 6.345, 15.661], [4.028, 9.658, 22.701], [6.046, 2.737, 20.756], [2.278, 9.704, 24.658], [2.28, 0.573, 23.184], [0.531, 6.937, 22.895], [9.28, 0.574, 23.183], [5.78, 2.013, 24.709], [5.78, 4.454, 24.66], [2.856, 7.323, 17.295], [2.03, 8.803, 19.798], [7.53, 3.158, 24.284], [4.031, 1.686, 22.895], [4.333, 7.859, 19.898], [4.03, 6.935, 22.898], [7.528, 4.409, 22.701], [2.277, 4.453, 24.661], [7.62, 4.035, 20.606], [9.281, 5.823, 23.185], [7.762, 9.589, 20.593], [9.31, 2.637, 16.253], [6.815, 7.614, 14.458], [3.688, 9.786, 20.39], [5.828, 6.601, 19.473], [9.28, 4.452, 24.657], [1.13, 6.034, 15.246], [0.382, 4.792, 20.546], [5.781, 9.704, 24.657], [0.381, 1.511, 20.318], [9.268, 10.066, 17.734], [4.03, 3.158, 24.285], [5.855, 0.094, 20.951], [6.696, 8.002, 11.944], [9.384, 6.952, 14.894], [8.434, 2.587, 11.075], [0.06, 0.831, 18.546], [10.159, 7.019, 11.942], [4.243, 7.376, 14.324], [7.259, 7.723, 20.297], [0.477, 10.206, 16.035], [5.742, 9.425, 16.95], [2.16, 0.478, 11.474], [0.695, 4.048, 17.036], [8.973, 5.451, 16.848], [9.955, 9.392, 13.196], [5.567, 8.266, 13.459], [4.142, 5.366, 18.798], [6.97, 3.526, 13.174], [2.118, 0.622, 13.901], [1.996, 0.413, 15.615], [7.508, 5.242, 18.95], [3.696, 3.549, 20.565]]}, "structure_after_r2SCAN": {"cell_angstrom": [10.5, 10.5, 30.0], "elements": "O O O O O Si O Si O O O O Si O Si O Si O Si O O O O Si O Si Si Si O Si O O O Si O Si Si O Si Si O O Si O O Si O Si O O O O O O O Si Si O O O O Si O O O O O O Si O O Si O O O O Hf O Hf Hf Hf Hf O O O O O O O Hf O O O O O O Hf O Hf Hf O O O O O O Hf O O O O Hf O Hf O O O Hf O Hf O O O O Hf O O O O O Hf Hf Hf O O Hf Hf O O Hf O Hf Hf Hf O O Sr O O O O O O Sr Sr Sr O O Tc O Sr O Tc O Sr", "tags": "111010001010100110011111111010010001111111010010001100111010000001000010112111222221212221211121221211112122112121212222221122122212111112112112111111111111111111111", "positions_angstrom": [[6.411, 0.826, 10.047], [2.579, 7.698, 9.952], [5.349, 6.36, 10.41], [7.817, 4.798, 8.056], [8.37, 5.456, 12.935], [1.522, 1.25, 6.305], [5.402, 3.393, 7.799], [4.64, 0.647, 6.436], [8.649, -0.087, 16.036], [2.52, 8.545, 5.485], [3.933, 4.36, 9.853], [1.077, 5.396, 6.786], [5.245, 10.325, 9.337], [9.558, 6.74, 8.017], [8.636, 4.002, 6.9], [9.123, 1.108, 9.078], [3.06, 7.601, 11.527], [3.071, 0.876, 6.191], [10.462, 2.067, 8.658], [8.408, -0.033, 11.422], [1.894, 8.223, 12.5], [7.672, 6.994, 9.582], [5.295, 2.907, 17.888], [9.526, 5.478, 11.86], [10.536, 1.392, 12.226], [0.362, 8.46, 11.91], [8.535, 1.416, 15.422], [1.106, 8.886, 6.202], [10.043, 7.958, 16.923], [4.436, 5.568, 5.804], [0.708, 10.421, 5.742], [0.514, 2.646, 10.057], [4.964, 9.688, 5.803], [10.241, 6.297, 6.598], [1.336, 2.779, 5.7], [9.382, 0.264, 12.687], [4.486, 5.182, 11.16], [8.558, 1.122, 13.768], [4.997, 4.304, 17.121], [8.027, 1.086, 10.312], [3.252, 6.029, 11.852], [9.311, 5.143, 10.254], [2.011, 4.146, 6.332], [5.913, 8.871, 9.448], [1.316, 8.785, 7.829], [4.153, 4.334, 8.284], [3.695, 4.453, 16.106], [5.995, 3.208, 6.275], [0.04, 7.7, 5.82], [4.352, 5.691, 7.425], [10.432, 4.106, 12.182], [0.555, 9.447, 10.694], [7.597, 3.036, 6.169], [9.241, 5.176, 5.93], [3.532, 10.064, 9.571], [10.074, 2.749, 11.411], [6.388, 7.577, 10.324], [9.753, 3.099, 7.641], [4.343, 8.534, 11.834], [5.626, 4.54, 5.41], [3.855, 8.33, 7.724], [4.02, 8.399, 6.094], [4.667, 7.1, 5.358], [5.421, 1.825, 5.671], [1.115, 1.322, 7.85], [7.122, 2.197, 15.686], [2.792, 3.655, 7.685], [5.012, 0.698, 8.02], [2.661, 8.774, 8.746], [3.067, 4.83, 5.29], [5.183, 4.246, 12.192], [8.626, 5.834, 8.986], [4.888, 0.174, 18.504], [7.396, 7.386, 17.58], [2.722, 2.014, 24.413], [8.103, 2.608, 18.52], [6.461, 1.434, 18.994], [9.568, 5.693, 20.623], [7.971, 8.411, 23.986], [2.72, 5.825, 22.891], [0.971, 8.412, 23.989], [0.971, 3.161, 23.988], [7.971, 6.938, 22.598], [9.686, 0.447, 20.793], [0.97, 9.663, 22.404], [2.611, 1.763, 16.488], [0.972, 1.69, 22.599], [6.222, 7.266, 24.412], [0.972, 4.413, 22.406], [9.319, 6.807, 18.449], [9.719, 9.705, 24.36], [5.612, 10.014, 13.688], [2.667, 5.722, 20.642], [2.734, 0.759, 20.697], [9.72, 2.014, 24.412], [0.899, 6.011, 18.646], [4.472, 8.411, 23.99], [7.97, 1.689, 22.598], [8.029, 3.824, 16.978], [6.22, 5.825, 22.89], [3.862, 9.832, 15.908], [6.301, 4.724, 16.21], [6.323, 5.39, 20.769], [1.791, 3.223, 19.342], [2.72, 7.265, 24.415], [7.864, 10.396, 18.508], [6.22, 0.576, 22.888], [9.721, 7.264, 24.414], [9.981, 3.131, 20.408], [9.756, 8.68, 19.272], [4.469, 4.411, 22.407], [2.843, 7.017, 18.959], [7.97, 9.662, 22.403], [3.135, 6.234, 15.337], [4.469, 9.661, 22.405], [6.449, 2.692, 20.497], [2.718, 9.706, 24.363], [2.72, 0.576, 22.889], [0.971, 6.939, 22.6], [9.721, 0.576, 22.887], [6.221, 2.015, 24.413], [6.22, 4.457, 24.365], [3.024, 7.201, 16.949], [2.461, 8.793, 19.523], [7.971, 3.161, 23.989], [4.471, 1.689, 22.6], [4.776, 7.886, 19.433], [4.47, 6.938, 22.602], [7.968, 4.412, 22.406], [2.718, 4.456, 24.366], [8.043, 3.946, 20.364], [9.721, 5.825, 22.89], [8.2, 9.545, 20.363], [9.595, 2.552, 15.92], [7.052, 7.92, 14.397], [4.131, 9.786, 20.108], [6.29, 6.571, 19.175], [9.72, 4.454, 24.362], [1.37, 5.773, 14.958], [0.842, 4.751, 20.29], [6.221, 9.707, 24.362], [0.829, 1.487, 20.076], [9.841, 9.837, 17.619], [4.471, 3.16, 23.99], [6.284, 0.061, 20.661], [6.818, 8.027, 11.845], [9.639, 6.83, 14.922], [8.456, 2.521, 11.085], [0.542, 0.75, 18.312], [10.258, 6.943, 11.912], [4.504, 7.401, 14.161], [7.644, 7.677, 20.088], [1.054, 10.02, 15.926], [6.284, 9.332, 16.813], [2.268, 0.414, 11.551], [1.075, 3.876, 16.803], [9.433, 5.209, 16.735], [10.064, 9.34, 13.106], [5.757, 8.375, 13.353], [4.668, 5.392, 18.325], [6.83, 3.734, 13.702], [2.57, 0.765, 13.897], [2.526, 0.338, 15.582], [7.83, 5.114, 18.688], [4.199, 3.628, 20.219]]}, "run_times": ["melt and quench of 2 cells with the learned potential PET-MAD, 64 runs (165 atoms): 2,570 to 5,866 s each on 4 vCPUs (AMD EPYC, Intel Xeon).", "r²SCAN relaxation, 127 runs (165 atoms): 171 to 1,228 s each on 16 vCPUs (AMD EPYC, Intel Xeon).", "HSE06 single point, 4 runs (165 atoms): 699 to 2,235 s each on 16 vCPUs (AMD EPYC, Intel Xeon)."]}